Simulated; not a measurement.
{"formula": "K3Zn2F7", "space_group": "I4/mmm", "property": "point defect", "of": {"defect": "O on F's site", "site": ["F", "8g", 0, 0.5, 0.0949]}, "method": {"name": "r²SCAN supercell at one k-point, searched from several starting structures in PBEsol, relaxed in VASP, given its energies by single points in our DFT code, corrected for its size, and set against HSE06's band edges", "program": "VASP 6.6.1 for the supercells' structures, with our DFT code for their energies, our DFT code for the band edges and the permittivity, and pydefect 0.10.1 for the correction", "known_error": "Twenty-four acceptors' levels were 0.26 eV from measured ones on average, and mostly too deep; formation energies were 0.5 eV off for Schottky and Frenkel pairs, nearly all in halides, and a like calculation of neutral oxygen vacancies was 0.8 eV off. All those tests but the oxygen vacancies' had VASP's energies for the supercells, and not our DFT code's. The cells weren't relaxed again in our DFT code, which would usually change the energies only slightly. A capture's relaxation and emission peak are more sensitive to that."}, "notes": ["Charges from +1 to −1 were calculated, in a supercell of 108 atoms whose images lie 12.1 Å apart. There, at one mean-value k-point, away from Γ, VASP relaxed twelve defect structures with PBEsol, and then, with r²SCAN, the best at each charge that the defect held. A relaxation stops, often at its first step in the second functional, once it is predicted to gain under 4 meV more in the first or 8 meV in the second, and that gain is counted. One that runs out of steps may have up to 50 meV left. The size correction (after Kumagai and Oba) uses a static permittivity of 5.9 to 8.2 by axis. Of three sites it is on the one that is lowest at a charge of −1, by 0.08 and 0.62 eV in PBEsol. Its other charges were started only there, and on another site its levels may differ.", "The remaining notes are on the crystal's structure and ground state.", "The gap of a halide in r²SCAN is typically 25 to 35% too narrow, by our tests."], "caution": "Some of these results are doubtful; see the notes after them.", "values": {"host_band_gap_eV": 6.63, "stable_charges": [1, 0, -1], "transition_levels": [{"charges": "+1/0", "above_valence_band_eV": 1.18, "below_conduction_band_eV": 5.45}, {"charges": "0/-1", "above_valence_band_eV": 3.02, "below_conduction_band_eV": 3.61}], "formation_energy_with_fermi_level_at_valence_band_top_eV": {"+1": null, "0": 1.86, "-1": 4.88}, "formation_energy_with_fermi_level_in_mid_gap_eV": 1.57, "growth_for_these_energies": {"favours_the_defect": "most", "chemical_potentials_from_elements_at_0_K_eV": {"O": -1.1, "F": -3.05}, "in_equilibrium_with": ["O₂ gas at 1000 K and 1 bar", "solid K₂ZnF₄ from the Materials Project", "solid ZnO from the Materials Project"]}, "unpaired_electrons": {"+1": null, "0": 1, "-1": 0}, "capture_of_a_carrier": {"charge_before": 0, "captures": "electron", "zero_phonon_line_eV": 3.61, "relaxation_energy_eV": null, "mean_phonon_energy_meV": null, "huang_rhys_factor": null, "classical_barrier_to_nonradiative_capture_eV": null, "emission_peak_if_radiative_eV": null, "emission_width_at_300_K_eV": null}}, "structure": {"cell": {"a": 4.05, "c": 21.085}, "sites": [["K", "2a", 0, 0, 0], ["K", "4e", 0, 0, 0.1844], ["Zn", "4e", 0, 0, 0.4035], ["F", "2b", 0, 0, 0.5], ["F", "4e", 0, 0, 0.3083], ["F", "8g", 0, 0.5, 0.0949]], "relaxed_in": "r²SCAN", "starting_structure": "a measured one from the Crystallography Open Database"}, "ground_state": {"method": "r²SCAN", "program": "our DFT code", "energy_above_hull_meV_per_atom": 0, "magnetic_order": "none"}, "notes_on_the_results": {"notes": ["Aligned by the mean electrostatic potential, HSE06's valence-band top lies 1.32 eV below r²SCAN's, and its conduction-band bottom 0.42 eV above r²SCAN's, whose gap is 4.89 eV with the supercell's settings. Unless it is said below, a deep level stays put while those edges move, so its depth changes by that edge's shift.", "The formation energies and levels are from single points in our DFT code with r²SCAN, at the same k-point, on the structures that VASP relaxed: the perfect cell's and the defect's at charges of +1, 0 and −1. The elements' energies are our DFT code's too, as the chemical potentials are. The structures, the spins, the orbitals that decide which states count and the relaxation that follows a capture are VASP's. So are r²SCAN's own gap and band edges above.", "At a charge of −1, it has 2 Zn at 1.87 Å and 4 K at 2.70 to 2.75 Å, where F had 2 Zn at 2.03 Å and 4 K at 2.77 to 2.85 Å. At a charge of 0, with one unpaired electron and 92% of the atoms' spin on one O, it has 2 Zn at 2.01 Å and 4 K at 2.85 to 2.90 Å, where F had 2 Zn at 2.03 Å and 4 K at 2.77 to 2.85 Å. At a charge of +1, with two unpaired electrons and 53% of the atoms' spin on one O, it has 2 Zn at 2.02 Å and 4 K at 2.92 Å, where F had 2 Zn at 2.03 Å and 4 K at 2.77 to 2.85 Å.", "At a charge of 0 the defect can capture an electron from the conduction-band bottom, which frees 3.61 eV. The energy that the atoms then give to phonons is too sensitive to the small forces that were left on the initial structure, so it isn't given, and nor is what follows from it. Any error in HSE06's gap passes into these energies.", "F₂ and O₂ are taken as no richer than at 1000 K and 1 bar, and all else is at 0 K. With the Fermi level less than 1.75 eV below the conduction-band bottom its energy is below zero, so it would form until it had pushed the Fermi level back.", "The level (+1/0) lies inside r²SCAN's own valence band, and would leave the gap if it moved with that edge to HSE06's. Each charge's spin was chosen at a k-point that splits degenerate levels, and in PBEsol unless another came close there, so a higher one may be the true one. Only the nearest neighbours are listed, so longer bonds may be left out. HSE06 often makes so wide a gap too narrow, by a few tenths of an eV or, in the widest, by over 2 eV, so levels may lie further from one edge or both than is given, and one just inside the true gap may be missed. The edges' error also passes into the formation energies of charged states, and of those with a shallow or localised carrier.", "With two or more holes, this defect may have a lower structure than the search found, since the atoms around it can then bond or move in more ways than were tried. So the values that this is likeliest to change aren't given, and the others are for the structures that were found."]}, "run_times": {"this_property": ["Our DFT code, r²SCAN single point (12 atoms, 64 k-points): 5 s on 4 vCPUs (Intel Xeon 6975P-C).", "Our DFT code, HSE06 single point with band energies (12 atoms, 49 k-points, bands at 2 k-points): 28 s on 16 vCPUs (AMD EPYC).", "Our DFT code, r²SCAN single point with band energies (12 atoms, 147 k-points, bands at 4 k-points): 5 s on 4 vCPUs (Intel Xeon 6975P-C).", "Our DFT code, r²SCAN DFPT Γ-point phonons, permittivity and Born charges with their ground state (12 atoms, 64 k-points, further k-points of its own for the field's response): 53 s on 4 vCPUs (Intel Xeon 6975P-C).", "pydefect, finite-size charge corrections, 13 runs: 3 to 4 s each on 4 vCPUs (AMD EPYC), summing to 40 s.", "Our DFT code, r²SCAN single point, 4 runs (108 atoms, 1 k-point): from 36 s to 2.5 min (spin-polarised) on 4 vCPUs (Intel Xeon), summing to 6.1 min.", "Its runs, timed or not, include those on the perfect crystal, and any on an element, but not those behind its hull of competing phases."]}}